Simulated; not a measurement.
{"formula": "MgNiSi", "space_group": "I4/mmm", "property": "orbital make-up of the electronic states", "method": {"name": "r²SCAN, with Löwdin's projections of the states", "program": "our DFT code", "known_error": "In our tests on 61 crystals, our DFT code and VASP agreed within 0.05 eV on a centre and 1 point on a share nine times in ten, but another choice of orbitals often changes a share by 10 to 60% of itself, and typically moves a centre by 0.1 eV, or by 0.3 for an early metal's d and 0.7 for a metal's p."}, "notes": ["Our DFT code projects the states on free atoms' orbitals, made orthogonal by Löwdin's method, and our own script averages over energy, so counts and shares are approximate.", "A shell's centre is the mean energy of the middle 80% of its filled states, over all its element's atoms, and its marks are the means around their 10% and 90% points. Its count includes its share of the bonds, so a formally empty shell has one too.", "Energies are from the Fermi level, and states are counted down to −12 eV, or −17 for Si 3p. A shell may have gaps between its marks, so its centre is a mean and needn't be a level. Weight in a distant band can pull a mark far out, and the centre too.", "Densities of states are of both spins, and are converged to about 5%, except beside narrow peaks and in dips. Those at the Fermi level are averaged over about 0.1 eV, so beside a steep edge they take in its tail.", "The rest of the states lies in shells that aren't named, such as most elements' outer s, or in no orbital, as between the atoms. Most metals' empty p shells aren't projected on, so their neighbours' counts and shares take in part of that weight."], "caution": "The crystal's structure or ground state is in some doubt; see the notes after the results.", "structure": {"cell": {"a": 3.897, "c": 11.813}, "sites": [["Mg", "4e", 0, 0, 0.1574], ["Ni", "4c", 0, 0.5, 0], ["Si", "4e", 0, 0, 0.391]], "relaxed_in": "r²SCAN", "starting_structure": "a calculated one from the Alexandria database"}, "values": {"filled_shells": {"Ni 3d": {"electrons_per_atom": 9.0, "centre_eV": -2.25, "lower_mark_eV": -3.9, "upper_mark_eV": -0.9}, "Si 3p": {"electrons_per_atom": 3.6, "centre_eV": -3.5, "lower_mark_eV": -6.7, "upper_mark_eV": -0.7}}, "states_at_the_fermi_level_per_eV_per_atom": 0.5, "mean_states_per_eV_per_atom_in_ranges_from_the_fermi_level": {"−1.5 to 0 eV": 0.61, "−0.3 to 0 eV": 0.7, "0 to 0.3 eV": 0.37, "0 to 1.5 eV": 0.26}, "shares_at_the_fermi_level_percent": {"Ni 3d": 46, "Si 3p": 41, "the rest": 14}, "states_at_the_fermi_level_per_eV_per_atom_of_its_element": {"Ni 3d": 0.68, "Si 3p": 0.61}}, "ground_state": {"method": "r²SCAN", "program": "our DFT code", "energy_above_hull_meV_per_atom": 48, "magnetic_order": "none"}, "notes_on_the_results": {"notes": ["Within 1.5 eV of the Fermi level the density of states, per eV and atom and averaged over about 0.1 eV, is highest (1.17) at the lower end of that range. Within 1.5 eV of the Fermi level it is lowest (0.17) at +1.40 eV.", "The remaining notes are on the crystal's structure and ground state.", "The crystal lies 48 meV per atom above another structure of this formula, one built by analogy with a form of MgNiGe, in space group Pnma."]}, "run_times": {"this_property": ["Our DFT code, r²SCAN single point with density of states (6 atoms, 10×10×10 k-mesh, 18×18×18 k-mesh for the density of states): 10 s on 16 vCPUs (Intel Xeon)."]}}